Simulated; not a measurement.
{"formula": "Ba4Zr3O10", "space_group": "I4/mmm", "property": "Bader charges", "method": {"name": "r²SCAN, with Bader's analysis of the density", "program": "our DFT code", "known_error": "In our tests on over 100 crystals, our DFT code's and VASP's mean charges of an element differed by 0.01 e in the median, and by about 0.3 e at most, in perchlorates, where our DFT code's match a calculation with all the electrons."}, "notes": ["A Bader charge is not an oxidation state: in a salt it's usually smaller, and in an alloy it also counts how the atoms share the space.", "Our own script averages the atoms' charges, and gives any maximum of the density on a bond between two like atoms of a non-metal or metalloid to those atoms.", "The remaining notes are on the crystal's structure and ground state.", "The gap in r²SCAN is typically 20 to 30% too narrow, by our tests."], "values": {"mean_charges_e": {"Ba": 1.56, "Zr": 2.63, "O": -1.41}, "mean_basin_volumes_Å3": {"Ba": 23.4, "Zr": 9.8, "O": 14.4}}, "structure": {"cell": {"a": 4.204, "c": 30.258}, "sites": [["Ba", "4e", 0, 0, 0.2963], ["Ba", "4e", 0, 0, 0.4311], ["Zr", "2a", 0, 0, 0], ["Zr", "4e", 0, 0, 0.1399], ["O", "4c", 0, 0.5, 0], ["O", "4e", 0, 0, 0.0695], ["O", "4e", 0, 0, 0.2089], ["O", "8g", 0, 0.5, 0.139]], "relaxed_in": "r²SCAN", "starting_structure": "a calculated one from the Alexandria database"}, "ground_state": {"method": "r²SCAN", "program": "our DFT code", "energy_above_hull_meV_per_atom": 0, "magnetic_order": "none"}, "run_times": {"this_property": ["Our DFT code, r²SCAN single point with Bader charges (17 atoms, 243 k-points): 33 s on 4 vCPUs (Intel Xeon)."]}}